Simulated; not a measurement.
{"formula": "ZrSi2", "space_group": "Cmcm", "property": "relaxed structure and ground state", "method": {"name": "r²SCAN", "program": "ABINIT 10.8.3", "in_general": "The crystal is relaxed with density functional theory in ABINIT, a plane-wave PAW code, using r²SCAN, a meta-GGA functional, with spin. DFT starts from a learned potential's guess (PET-MAD or PET-OMat) where that lies near the starting structure, and from the starting structure too where the guess goes far. A few collinear magnetic orders are tried wherever a moment survives, and the relaxation keeps the starting symmetry unless such an order lowers it. All this is at 0 K, for perfectly ordered crystals, without zero-point energy, spin–orbit coupling, a Hubbard U or long-range dispersion forces. ABINIT's PAW files are the JTH set, which was made with PBE."}, "structure": {"cell": {"a": 3.687, "b": 14.88, "c": 3.662}, "sites": [["Zr", "4c", 0, 0.1061, 0.25], ["Si", "4c", 0, 0.4484, 0.25], ["Si", "4c", 0, 0.7497, 0.25]], "relaxed_in": "r²SCAN", "starting_structure": "a measured one from the Crystallography Open Database", "before_relaxation": {"space_group": "Cmcm", "cell": {"a": 3.706, "b": 14.735, "c": 3.672}, "sites": [["Zr", "4c", 0, 0.1054, 0.25], ["Si", "4c", 0, 0.4478, 0.25], ["Si", "4c", 0, 0.7504, 0.25]]}}, "values": {"volume_Å3_per_atom": 16.74, "density_g_per_cm3": 4.87, "formation_energy_eV_per_atom": -0.657, "band_gap_eV": 0.0, "magnetic_order": "none"}, "measured": ["Measured at an unlisted temperature: a = 3.706 Å, b = 14.735 Å and c = 3.672 Å (Zatorska et al., Journal of Alloys and Compounds 346, 154, 2002; COD 1532424). The relaxed volume is 0.2% larger. In the measured cell, the relaxed fractional coordinates put every atom within 0.01 Å of its measured place."], "notes_on_the_results": {"notes": ["Relaxed ZrSi₂: space group Cmcm, 6 atoms in the primitive cell, 16.74 Å³ per atom, 4.87 g/cm³", "Neighbours: Zr has 10 Si (4 at 2.72, 4 at 2.82 and 2 at 2.98 Å). Si1 has 2 Si at 2.39 Å (100° apart) and 6 Zr (4 at 2.72 and 2 at 2.98 Å). Si2 has 4 Si at 2.60 Å and 4 Zr at 2.82 Å. The shortest Zr–Zr distance is 3.65 Å.", "Formation energy: −0.657 eV per atom, from ω-Zr (space group P6/mmm, lower in r²SCAN than its usual form) and Si (space group Fd-3m).", "Magnetism: no moments. No lower state came from starting with parallel spins.", "Band gap (r²SCAN): none, so it is a metal. Its electrons could fill whole bands, but these overlap the next by at least 1.09 eV. The density of states at the Fermi level, averaged over about 0.1 eV, is 0.22 per eV per atom."]}, "run_times": {"this_calculation": ["ABINIT, r²SCAN single point, 4 runs (6 atoms): from 97 s (280 k-points, light settings) to 3.0 min (280 k-points, spin-polarised, light settings) on 16 vCPUs (Intel Xeon), summing to 9.1 min.", "The learned potential PET-OMat, finite-difference Hessian to precondition DFT's relaxation, 2 runs (6 atoms): 9 to 11 s each on 4 vCPUs (Intel Xeon).", "ABINIT, r²SCAN relaxation, 2 runs (6 atoms): 4.0 min (448 k-points, 2 steps) and 6.3 min (216 k-points, 3 steps) on 16 vCPUs.", "ABINIT, r²SCAN single point with band energies (6 atoms, 448 k-points, bands at 214 k-points): 3.0 min on 16 vCPUs (AMD EPYC).", "Together these used 6.0 vCPU-hours."]}}